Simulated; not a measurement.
{"material": "amorphous Si₈₅H₈C₇ at 2.114 g/cm³", "family": "covalent amorphous films", "design": {"base": "Si", "second": "C", "second_percent": 7, "third": "H", "third_percent": 8, "fourth": null, "fourth_percent": 0, "packing": 91}, "nominal_atomic_percent": {"C": 7.0, "H": 8.0, "Si": 85.0}, "method": "One cell of this glass, which learned potentials quenched from the melt and DFT then relaxed. One cell's values scatter about the glass's. Springs hindered gas molecules from forming while it was hot, and where there is Si they also hinder any O from bonding to C or H. The density is an input. So fast a quench leaves far more dangling bonds than a real film has, and the composition may really crystallise or unmix. VASP then calculated the cells in r²SCAN+rVV10 at one k-point, without spin. A cell counts as relaxed if no force is over 0.15 eV/Å. A learned potential proposes how the ions follow a strain or a field, and directions in which it slides are pinned. That can leave one cell's modulus a fifth too high. The moduli are Voigt's averages, an upper bound. Neighbours are counted within 0.4 Å of the sum of their covalent radii but not across four-membered rings, and their means are over the atoms other than hydrogen. The mean bond length averages each kind of bond's median, and leaves out bonds to hydrogen. The formation energy is from the elements' crystals and molecules, whose runs had their own cutoff and k-meshes, with no correction. The electrons' responses are plain r²SCAN's. The spectrum is of independent electrons on a finer mesh, with the empty bands raised by HSE06's shift. The index is at 633 nm, from ε∞ in a finite field, with that spectrum's dispersion. A defect's absorption can pull a cell's index below √ε∞.", "check_against_measurements": {"summary": "Against measurements on deposited films, at their measured densities, this method's mean error, and its root-mean-square error in a change, were: Young's modulus 15% high and 31% (9 cases, and 4 with no value); index 31% high and 76% (10 cases, and 7 with no value); dielectric constant κ 4% low and 23% (13 cases, and 1 with no value). Over amorphous materials of all sorts, they were 1% high and 2% for 50 bond lengths, and 1% high and 13% for 53 coordination numbers. The index did no better than predicting no change. No formation energy or thermal conductivity was compared.", "properties": {"Young's modulus": {"bar": "missed, with an error in a change of 31%, against a bar of 22% and 143% for predicting no change", "least_change_taken_as_resolved": "37%"}, "dielectric constant κ": {"bar": "missed, with an error in a change of 23%, against a bar of 15% and 40% for predicting no change", "least_change_taken_as_resolved": "27%"}, "mean bond length": {"bar": "missed, with an error in a change of 2.7% among films, against a bar of 2% and 22% for predicting no change", "least_change_taken_as_resolved": "4%"}, "mean coordination number": {"bar": "missed, with an error in a change of 13% (15% among films), against a bar of 10% and 69% for predicting no change", "least_change_taken_as_resolved": "17%"}}, "failed": {"refractive index": "an error in a change of 76%, against a bar of 3.5% and 18% for predicting no change"}}, "atoms_in_the_cell": {"C": 7, "H": 8, "Si": 88}, "density_g_per_cm3": 2.114, "youngs_modulus_gpa": 96.342, "mean_coordination": 3.916, "mean_bond_length_angstrom": 2.339, "formation_energy_ev_per_atom": 0.294, "pressure_gpa": -3.934, "bulk_modulus_gpa": 52.268, "shear_modulus_gpa": 40.385, "hse06_gap_between_levels_at_gamma_ev": 0.149, "failures": ["It gave no response to a field. Its gap in r²SCAN is under 0.25 eV, which is too narrow for a finite field."], "structure_from_the_learned_potential": {"cubic_cell_side_angstrom": 12.628, "positions_angstrom": {"C": [[3.43, 8.18, 9.305], [1.128, 11.729, 11.057], [8.901, 0.702, 0.73], [8.654, 2.107, 1.369], [2.388, 11.052, 10.656], [0.397, 9.134, 9.903], [2.048, 8.163, 12.161]], "H": [[12.423, 8.662, 10.691], [8.299, 0.637, 12.444], [7.781, 2.54, 0.864], [1.506, 8.865, 0.178], [3.04, 8.072, 12.616], [2.759, 10.85, 2.135], [0.668, 11.293, 11.959], [0.306, 10.341, 1.941]], "Si": [[1.616, 8.769, 4.503], [1.531, 0.43, 6.301], [1.46, 9.405, 6.816], [9.239, 8.425, 9.415], [8.46, 10.484, 10.266], [7.212, 11.692, 8.612], [0.178, 11.357, 7.324], [12.574, 9.246, 2.893], [4.919, 1.927, 5.94], [5.752, 7.826, 12.311], [10.701, 8.515, 7.488], [10.023, 7.151, 0.828], [8.997, 1.466, 6.504], [11.138, 1.477, 10.618], [3.878, 9.182, 4.104], [12.184, 5.834, 3.936], [9.992, 4.283, 8.403], [6.221, 4.623, 7.073], [2.634, 4.434, 12.403], [4.845, 11.29, 8.22], [4.418, 2.74, 2.346], [3.182, 5.989, 6.355], [10.072, 6.873, 11.086], [10.705, 0.26, 0.241], [3.806, 3.434, 10.436], [12.231, 7.085, 1.839], [1.596, 2.291, 0.422], [10.695, 9.651, 4.257], [6.035, 2.649, 3.968], [8.547, 5.431, 1.537], [8.65, 10.307, 3.191], [1.426, 2.527, 7.449], [6.837, 2.357, 7.161], [4.814, 8.157, 2.174], [3.927, 12.46, 6.359], [6.969, 8.4, 6.236], [1.666, 0.712, 3.952], [8.226, 5.676, 7.524], [2.2, 9.12, 10.505], [0.632, 2.388, 2.631], [6.496, 5.617, 0.233], [4.761, 11.304, 4.471], [10.452, 11.647, 10.911], [7.094, 10.543, 5.04], [3.696, 9.228, 7.734], [3.123, 3.558, 6.075], [1.138, 6.48, 12.525], [3.572, 1.071, 1.004], [8.602, 6.807, 5.54], [10.882, 3.623, 11.772], [4.661, 7.908, 5.97], [6.012, 11.335, 0.867], [12.502, 10.963, 9.765], [1.889, 6.411, 4.404], [0.553, 5.819, 8.916], [10.775, 7.477, 5.273], [3.299, 12.119, 2.707], [4.466, 4.764, 1.236], [5.06, 0.305, 12.01], [12.132, 5.677, 11.04], [7.892, 12.289, 2.023], [6.855, 4.439, 10.861], [0.183, 8.123, 8.343], [10.074, 1.864, 4.475], [9.207, 4.759, 10.577], [5.881, 2.279, 10.952], [2.821, 6.452, 8.667], [8.121, 1.711, 3.195], [7.043, 8.165, 2.769], [2.59, 2.957, 3.82], [7.623, 6.062, 3.613], [11.317, 3.553, 3.345], [5.773, 4.949, 4.583], [3.681, 12.213, 10.058], [0.854, 1.034, 11.06], [4.998, 5.113, 9.202], [12.277, 4.295, 7.35], [9.551, 1.991, 8.757], [8.514, 11.777, 6.583], [10.673, 10.661, 6.443], [7.208, 7.672, 8.537], [7.203, 9.764, 12.209], [7.246, 1.381, 9.234], [8.594, 8.943, 1.245], [2.478, 1.716, 9.498], [4.03, 6.06, 3.143], [9.938, 3.515, 1.351], [5.119, 7.457, 9.952]]}}, "structure_relaxed_by_dft": {"cubic_cell_side_angstrom": 12.628, "positions_angstrom": {"C": [[3.392, 8.176, 9.306], [1.129, 11.74, 11.064], [8.912, 0.699, 0.698], [8.625, 2.121, 1.311], [2.415, 11.051, 10.642], [0.388, 9.138, 9.931], [2.083, 8.17, 12.181]], "H": [[12.404, 8.673, 10.723], [8.297, 0.591, 12.419], [7.777, 2.561, 0.758], [1.588, 8.886, 0.231], [3.088, 8.047, 12.604], [2.727, 10.816, 2.162], [0.697, 11.343, 12.002], [0.376, 10.339, 1.931]], "Si": [[1.623, 8.752, 4.522], [1.546, 0.432, 6.328], [1.471, 9.429, 6.814], [9.264, 8.437, 9.419], [8.46, 10.494, 10.27], [7.221, 11.681, 8.591], [0.189, 11.376, 7.36], [12.609, 9.254, 2.88], [4.91, 1.886, 5.951], [5.778, 7.81, 12.243], [10.737, 8.46, 7.459], [10.021, 7.179, 0.844], [9.014, 1.423, 6.566], [11.183, 1.535, 10.666], [3.892, 9.171, 4.121], [12.164, 5.849, 3.931], [10.007, 4.26, 8.399], [6.304, 4.596, 7.037], [2.628, 4.433, 12.4], [4.86, 11.292, 8.244], [4.37, 2.725, 2.323], [3.186, 5.974, 6.365], [10.04, 6.903, 11.104], [10.712, 0.304, 0.185], [3.811, 3.462, 10.411], [12.233, 7.092, 1.841], [1.57, 2.292, 0.419], [10.738, 9.686, 4.247], [5.974, 2.605, 3.943], [8.556, 5.444, 1.523], [8.701, 10.336, 3.182], [1.445, 2.519, 7.493], [6.84, 2.325, 7.15], [4.791, 8.159, 2.165], [3.922, 12.438, 6.372], [6.965, 8.384, 6.253], [1.664, 0.689, 3.968], [8.282, 5.674, 7.506], [2.203, 9.152, 10.535], [0.617, 2.369, 2.65], [6.507, 5.607, 0.223], [4.76, 11.303, 4.471], [10.448, 11.671, 10.875], [7.089, 10.512, 5.015], [3.7, 9.255, 7.742], [3.128, 3.529, 6.1], [1.161, 6.499, 12.552], [3.527, 1.041, 0.998], [8.602, 6.814, 5.514], [10.885, 3.679, 11.787], [4.651, 7.889, 5.986], [5.98, 11.328, 0.909], [12.528, 10.981, 9.775], [1.884, 6.382, 4.416], [0.452, 5.709, 8.977], [10.78, 7.497, 5.238], [3.282, 12.09, 2.709], [4.46, 4.765, 1.228], [5.069, 0.317, 12.033], [12.114, 5.735, 11.105], [7.924, 12.265, 1.982], [6.915, 4.398, 10.882], [0.21, 8.103, 8.376], [9.799, 2.243, 4.538], [9.226, 4.783, 10.565], [5.875, 2.272, 10.973], [2.479, 6.69, 8.52], [8.022, 1.721, 3.121], [7.014, 8.065, 2.728], [2.581, 2.932, 3.851], [7.64, 5.983, 3.616], [11.303, 3.601, 3.308], [5.775, 4.907, 4.556], [3.719, 12.221, 10.088], [0.879, 1.045, 11.06], [5.22, 5.029, 9.238], [12.268, 4.274, 7.282], [9.543, 1.973, 8.83], [8.543, 11.713, 6.571], [10.716, 10.634, 6.458], [7.242, 7.649, 8.546], [7.185, 9.788, 12.209], [7.227, 1.367, 9.229], [8.559, 8.943, 1.271], [2.515, 1.718, 9.506], [4.038, 6.05, 3.146], [9.912, 3.532, 1.335], [5.083, 7.362, 9.884]]}}, "run_times": ["melt and quenches on learned NEPs in LAMMPS, and an anneal on PET-MAD-S 1.6, 6 runs (103 to 108 atoms): 2,089 to 2,813 s each on 4 vCPUs (Intel Xeon).", "r²SCAN+rVV10 relaxation in VASP, 6 runs (103 to 108 atoms): 333 to 1,816 s each on 16 vCPUs (AMD EPYC, Intel Xeon).", "a step, with no result, 4 runs: 78 to 116 s each on 16 vCPUs (AMD EPYC, Intel Xeon).", "r²SCAN+rVV10 elastic constants in VASP, 6 runs (103 to 108 atoms): 717 to 2,361 s each on 16 vCPUs (AMD EPYC, Intel Xeon).", "HSE06 levels in VASP, 4 runs (103 to 108 atoms): 103 to 810 s each on 16 vCPUs (AMD EPYC, Intel Xeon).", "r²SCAN optical spectrum in VASP, 4 runs (103 to 108 atoms): 475 to 1,190 s each on 16 vCPUs (AMD EPYC, Intel Xeon)."]}